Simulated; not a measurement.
{"title": "SiH₃Cl(g) → SiH₃* + Cl*, at two neighbouring top atoms (bare Si and bare Si) on otherwise H-covered 4H-SiC(0001)", "sort": "dissociative adsorption", "process": "epitaxy on 4H-SiC from the vapour, or its doping, pretreatment or contamination", "equation": "SiH₃Cl(g) → SiH₃* + Cl*", "surface": "H-covered 4H-SiC(0001): the face that ends in Si. Each dangling bond bears H, except at the reacting site. The site is two neighbouring top atoms (Si and Si), which are bare. What it costs to uncover a site isn't counted. In the equation, * marks a group on the surface.", "molecules": ["chlorosilane"], "series": [{"series": "dissociative adsorption, as the reaction changes (crystal: 4H-SiC; face: (0001); cover of the other sites: H; at two neighbouring top atoms (bare Si and bare Si))", "what_changes": "the reaction", "here": "SiH₃Cl(g) → SiH₃* + Cl*"}, {"series": "dissociative adsorption, as the face changes (reaction: SiH₃Cl(g) → SiH₃* + Cl*; crystal: 4H-SiC; cover of the other sites: H)", "what_changes": "the face", "here": "(0001), at two neighbouring top atoms (bare Si and bare Si)"}], "method": {"slab": "The slab has 8 atomic layers, and was built at the bulk's r²SCAN+rVV10 lattice constants. Its lowest two layers are held, as is the underside's ending of H. The top's reconstruction and cover were chosen, and weren't tested against others. For this record DFT relaxed all but the 36 held atoms of the slab's 118 (Si₄₈C₄₈H₂₂), in a periodic cell of 10.65 by 10.65 Å at 120° (0.98 nm²) that is 27.5 Å high.", "dft": "Plane-wave PAW DFT in our DFT code, with a cutoff of 510 eV (around which the plane waves fade out), a 2×2 mesh of k-points shifted from Γ by 0.5 and 0.5 of a step, Gaussian smearing of 0.02 eV and a dipole correction. Each gas is one molecule in a box, at the same cutoff. Structures were converged on r²SCAN+rVV10's own forces, to 0.03 eV/Å unless a doubt says otherwise, by our optimiser, in which a learned potential only chooses the next point. Each energy is then a single point with a search for lower electronic states, magnetic ones included. The values in HSE06-D3(BJ), rev-vdW-DF2 and RPBE are such single points on r²SCAN+rVV10's structures, and not those methods' own minima or saddles. RPBE has no dispersion term, so can put a state that dispersion binds, as it does a large adsorbed molecule, far too high.", "search": "Paths were searched with the potential PET-MAD (PET-MAD-S 1.6, learned from r²SCAN without spin), with D3(BJ) added. From 2 choices of reacting atoms it relaxed 80 poses with the bonds half made, tried to climb from 1 of them to saddles, and drove the bonds from 10 other starts, and found 10 paths, repeats included. One of the lowest paths was then tried in DFT. Each saddle has a negative curvature in DFT, and was followed down on both sides. A lower path, or another reaction altogether, may exist. Any barrier between the gas and the path's start wasn't searched for in DFT.", "zero_point_terms": "They are harmonic, from the vibrations of 17 atoms at and around the reacting bonds, with all the others held. Each is for r²SCAN+rVV10's own states, and needn't suit a method whose value is between others.", "warnings": "The optimiser's points go through the program's interface for dynamics, which can warn of a trajectory's energy whenever the search jumps to an unrelated structure. A real change of electronic state at a given structure shows against its single point, and is then listed as a doubt."}, "known_errors": ["This sort of step missed our check against measurements. Against 3 measured activation energies of hydrides' and HCl's sticking on Si(001) and Ge(001), with zero-point terms added and the lowest of our mechanisms for each, r²SCAN+rVV10 was off by 0.33 eV on average (98% of their mean size), and too low in each. On the same structures the error was 0.26 eV (77%) in HSE06-D3(BJ), 0.21 eV (62%) in rev-vdW-DF2, 0.19 eV (57%) in RPBE. An apparent activation energy of sticking is only a rough measure of the saddle's energy from the gas.", "In 94 random steps of this kind, a second search with two to four times the tries found a path more than 0.1 eV lower, or one with no barrier, in 6, where barriers averaged 1.0 eV. Six slower ones hadn't ended, and neither search can find a mechanism that wasn't among its routes.", "On our structures, mostly of non-metals, VASP's single points repeated 133 of r²SCAN+rVV10's barriers to 0.008 eV on average (1% of their mean size), and 159 reaction energies to 0.012 eV (1%). A finer k-mesh moved such values by under 0.01 eV on average (under 1%), and by 0.17 eV at most.", "Energies are electronic ones, extrapolated to no smearing, with no zero-point, thermal or entropy terms and no spin–orbit coupling. They hold for this slab and coverage, and the slab's size wasn't varied for this case."], "doubts": ["Some of these results are doubtful; see the notes after them."], "reacting_bonds": {"site_and_mechanism": "SiH₃ goes to a surface Si atom and Cl to the other", "bonds_to_form": ["Si119–Si5", "Cl120–Si1"], "bonds_to_break": ["Si119–Cl120"]}, "outcome": "One saddle was found on the path.", "values": [{"quantity": "barrier", "definition": "The energy of the saddle less that of the path's start.", "eV": {"r²SCAN+rVV10": 0.25, "HSE06-D3(BJ)": 0.21, "rev-vdW-DF2": 0.01, "RPBE": 0.27}, "agreement": "The slab's 3 methods with dispersion span 0.24 eV, or 96% of r²SCAN+rVV10's value.", "zero_point_term_to_add_eV": {"r²SCAN+rVV10": -0.03}}, {"quantity": "saddle's energy from the gas", "definition": "The energy of the saddle less that of the reactants apart. It's negative where the saddle lies below the gas's level.", "eV": {"r²SCAN+rVV10": 0.0, "HSE06-D3(BJ)": -0.19, "rev-vdW-DF2": -0.27, "RPBE": 0.43}, "agreement": "The slab's 3 methods with dispersion span 0.27 eV.", "zero_point_term_to_add_eV": {"r²SCAN+rVV10": -0.01}}, {"quantity": "reverse barrier", "definition": "The energy of the saddle less that of the path's end.", "eV": {"r²SCAN+rVV10": 3.18, "HSE06-D3(BJ)": 3.4, "rev-vdW-DF2": 2.92, "RPBE": 2.68}, "agreement": "The slab's 3 methods with dispersion span 0.48 eV, or 15% of r²SCAN+rVV10's value.", "zero_point_term_to_add_eV": {"r²SCAN+rVV10": -0.06}}, {"quantity": "largest rise", "definition": "Each method's own largest rise from one state to a later one, between the reactants and the products, among the states that it calculated. In r²SCAN+rVV10 it's from the path's start to the saddle.", "eV": {"r²SCAN+rVV10": 0.25, "HSE06-D3(BJ)": 0.21, "rev-vdW-DF2": 0.01, "RPBE": 0.43}, "agreement": "The slab's 3 methods with dispersion span 0.24 eV, or 96% of r²SCAN+rVV10's value.", "zero_point_term_to_add_eV": {"r²SCAN+rVV10": -0.03}}, {"quantity": "adsorption energy", "definition": "The energy of the path's start less that of the reactants apart. It's negative where the gas binds, before it reacts. Only places near the reacting sites were searched.", "eV": {"r²SCAN+rVV10": -0.25, "HSE06-D3(BJ)": -0.4, "rev-vdW-DF2": -0.28, "RPBE": 0.15}, "agreement": "The slab's 3 methods with dispersion agree on the sign, and span 0.15 eV, or 60% of r²SCAN+rVV10's value. RPBE, without dispersion, has the opposite sign to r²SCAN+rVV10.", "zero_point_term_to_add_eV": {"r²SCAN+rVV10": 0.02}}, {"quantity": "reaction energy", "definition": "The energy of the path's end less that of the reactants apart. It's negative where the step releases energy. The product is the minimum in which this path ends, and may not be the lowest.", "eV": {"r²SCAN+rVV10": -3.19, "HSE06-D3(BJ)": -3.6, "rev-vdW-DF2": -3.19, "RPBE": -2.25}, "agreement": "The slab's 3 methods with dispersion agree on the sign, and span 0.41 eV, or 13% of r²SCAN+rVV10's value. RPBE, without dispersion, has the same sign as r²SCAN+rVV10.", "zero_point_term_to_add_eV": {"r²SCAN+rVV10": 0.05}}], "rate_constants": {"about": "log₁₀ of rates in s⁻¹ over one saddle at one site, by harmonic transition-state theory. Each takes its method's energies, and r²SCAN+rVV10's quantum vibrations of the atoms that the zero-point terms cover, with those under 50 cm⁻¹ raised to that. The spread is that of the methods with dispersion. It isn't the whole error, since tunnelling, other paths, anharmonic motion and the other atoms' entropy are left out. None is given where a barrier is too low for the theory, or from a molecule that the method binds by under 3kT. They haven't been checked against measurements, and aren't rates of growth or etching.", "tables": [{"of": "From the gas over the saddle. It's for a free site and an ideal gas at 1 Torr, and holds while adsorbed molecules mostly desorb again. None is given where they would mostly fill the site.", "rates": [{"celsius": 1100, "log10_per_second": {"r²SCAN+rVV10": 2.9, "HSE06-D3(BJ)": 3.6, "rev-vdW-DF2": 3.9, "RPBE": 1.3}, "spread_in_decades": 1.0}, {"celsius": 1350, "log10_per_second": {"r²SCAN+rVV10": 3.0, "HSE06-D3(BJ)": 3.6, "rev-vdW-DF2": 3.8, "RPBE": 1.7}, "spread_in_decades": 0.8}, {"celsius": 1600, "log10_per_second": {"r²SCAN+rVV10": 3.1, "HSE06-D3(BJ)": 3.6, "rev-vdW-DF2": 3.9, "RPBE": 2.0}, "spread_in_decades": 0.8}]}, {"of": "From the path's start over the saddle. The molecule can desorb instead, so this doesn't rank gases by how readily they react.", "rates": [{"celsius": 1100, "log10_per_second": {"r²SCAN+rVV10": null, "HSE06-D3(BJ)": 11.4, "rev-vdW-DF2": null, "RPBE": null}}]}, {"of": "Backwards from the path's end over the saddle.", "rates": [{"celsius": 1100, "log10_per_second": {"r²SCAN+rVV10": 3.0, "HSE06-D3(BJ)": 2.1, "rev-vdW-DF2": 3.9, "RPBE": 4.8}, "spread_in_decades": 1.8}, {"celsius": 1350, "log10_per_second": {"r²SCAN+rVV10": 4.8, "HSE06-D3(BJ)": 4.1, "rev-vdW-DF2": 5.6, "RPBE": 6.3}, "spread_in_decades": 1.5}, {"celsius": 1600, "log10_per_second": {"r²SCAN+rVV10": 6.1, "HSE06-D3(BJ)": 5.5, "rev-vdW-DF2": 6.8, "RPBE": 7.4}, "spread_in_decades": 1.3}]}]}, "notes": ["In the potential, 10 of the 10 paths that were found reached the product with no saddle."], "states": {"about": "All of these are r²SCAN+rVV10's, unless a key names another method. An atom's number is its place in the cell, and a bonded neighbour is any atom within about 1.3 times the sum of the covalent radii, which at a saddle can be a mere contact. Energies count from the surface before the step, with any arriving gas far away. An imaginary wavenumber is from DFT's curvature along a direction that the optimiser's model gave, so its size is a lower limit. Stiff vibrations are the harmonic ones above 1300 cm⁻¹, of the atoms around the reacting bonds alone. Atoms' moments are Hirshfeld's. A slab's gap and edges are those of the whole thin slab at its k-points, surface states and underside included, so they aren't the material's own. Those points omit Γ, so they can overstate even the slab's gap, and serve only to compare states. Where a molecule has no bound empty level, its LUMO is a state of its box. The dipole is the whole cell's, and is positive where its positive end is on top.", "in_order": [{"state": "the surface before the step", "is": "a minimum", "bonded_neighbours_Å": {"Si1": "C23 1.88, C15 1.88, C13 1.88", "Si5": "C19 1.88, C15 1.88, C18 1.88"}, "bader_charges_e": {"Si1": 2.16, "Si5": 2.16}, "moments_muB": {"cell": -2.0, "Si1": -0.61, "Si5": -0.61, "C15": -0.11}, "gap_eV": {"r²SCAN+rVV10": 1.67, "HSE06-D3(BJ)": 2.09}, "band_edges_from_the_vacuum_eV": {"r²SCAN+rVV10": {"highest_filled": -5.28, "lowest_empty": -3.61}, "HSE06-D3(BJ)": {"highest_filled": -5.52, "lowest_empty": -3.43}}, "dipole_e_Å": -1.01}, {"state": "the arriving gas", "is": "a molecule of SiH₃Cl", "lengths_Å": {"Si119–Cl120": 2.05}, "stiff_vibrations_per_cm": [2246, 2255, 2256], "bonded_neighbours_Å": {"Si119": "H122 1.48, H121 1.48, H123 1.48, Cl120 2.05", "Cl120": "Si119 2.05"}, "bader_charges_e": {"Si119": 2.84, "Cl120": -0.79}, "homo_lumo_gap_eV": {"r²SCAN+rVV10": 7.31, "HSE06-D3(BJ)": 7.88}}, {"state": "the path's start", "is": "a minimum", "energy_eV": -0.25, "lengths_Å": {"Si119–Si5": 3.94, "Cl120–Si1": 3.69, "Si119–Cl120": 2.06}, "stiff_vibrations_per_cm": [2239, 2254, 2261], "bonded_neighbours_Å": {"Si1": "C23 1.88, C15 1.88, C13 1.88", "Si5": "C15 1.88, C19 1.88, C18 1.88", "Si119": "H122 1.48, H123 1.48, H121 1.48, Cl120 2.06", "Cl120": "Si119 2.06"}, "bader_charges_e": {"Si1": 2.18, "Si5": 2.17, "Si119": 2.83, "Cl120": -0.8, "sum over the atoms from the gas": -0.03}, "moments_muB": {"cell": 0.0, "Si1": -0.55, "Si5": 0.53}, "gap_eV": {"r²SCAN+rVV10": 1.62, "HSE06-D3(BJ)": 2.06}, "dipole_e_Å": -0.92}, {"state": "the saddle", "is": "a saddle", "energy_eV": 0.0, "lengths_Å": {"Si119–Si5": 3.6, "Cl120–Si1": 2.86, "Si119–Cl120": 2.09}, "angles_deg": {"Cl120–Si119–Si5": 74, "Si119–Cl120–Si1": 128}, "imaginary_wavenumber_per_cm": 186, "stiff_vibrations_per_cm": [2194, 2267, 2288], "bonded_neighbours_Å": {"Si1": "C15 1.82, C23 1.84, C13 1.85", "Si5": "C19 1.90, C15 1.91, C18 1.92", "Si119": "H123 1.47, H122 1.47, H121 1.49, Cl120 2.09", "Cl120": "Si119 2.09"}, "bader_charges_e": {"Si1": 2.5, "Si5": 1.91, "Si119": 2.81, "Cl120": -0.78, "sum over the atoms from the gas": -0.02}, "moments_muB": {"cell": 0.0, "Si5": 0.27, "Si1": -0.24}, "gap_eV": {"r²SCAN+rVV10": 0.51, "HSE06-D3(BJ)": 0.78}, "dipole_e_Å": -0.79}, {"state": "the path's end", "is": "a minimum", "energy_eV": -3.19, "lengths_Å": {"Si119–Si5": 2.4, "Cl120–Si1": 2.08, "Si119–Cl120": 3.31}, "stiff_vibrations_per_cm": [2229, 2235, 2245], "bonded_neighbours_Å": {"Si1": "C23 1.86, C13 1.87, C15 1.87, Cl120 2.08", "Si5": "C19 1.90, C18 1.90, C15 1.90, Si119 2.40", "Si119": "H121 1.48, H122 1.48, H123 1.48, Si5 2.40", "Cl120": "Si1 2.08"}, "bader_charges_e": {"Si1": 2.92, "Si5": 2.08, "Si119": 2.11, "Cl120": -0.78, "sum over the atoms from the gas": -0.71}, "gap_eV": {"r²SCAN+rVV10": 3.13, "HSE06-D3(BJ)": 3.73}, "dipole_e_Å": -1.06}]}, "structures": {"about": "Positions in Å of the reacting groups and the atoms that hold them, with the vacuum along +z. The slab is periodic in its plane, so two bonded atoms may be printed a cell apart. The minima and saddles are r²SCAN+rVV10's.", "the path's start": "Si1 1.77 -0.01 15.22; Si5 1.77 3.08 15.22; C13 3.56 0.00 14.63; C15 0.88 1.54 14.64; C18 3.56 3.08 14.63; C19 0.88 4.62 14.62; C23 0.88 -1.55 14.62; Si119 1.83 3.31 19.15; Cl120 1.73 1.31 18.66; H121 1.84 3.42 20.63; H122 3.07 3.87 18.58; H123 0.64 3.99 18.60", "the saddle": "Si1 1.76 0.00 15.06; Si5 1.77 3.10 15.33; C13 3.56 0.00 14.64; C15 0.89 1.54 14.65; C18 3.55 3.08 14.63; C19 0.88 4.63 14.61; C23 0.87 -1.56 14.62; Si119 1.89 2.36 18.84; Cl120 1.87 0.50 17.88; H121 1.99 2.04 20.29; H122 3.08 3.10 18.39; H123 0.61 3.04 18.56", "the path's end": "Si1 1.78 -0.01 15.22; Si5 1.78 3.09 15.32; C13 3.55 0.00 14.63; C15 0.89 1.54 14.66; C18 3.55 3.07 14.64; C19 0.89 4.62 14.64; C23 0.89 -1.54 14.63; Si119 1.77 3.20 17.71; Cl120 1.79 -0.08 17.29; H121 0.58 2.53 18.28; H122 3.00 2.61 18.28; H123 1.71 4.62 18.14"}, "notes_on_the_results": {"doubts": ["The total spin changes between the reactants apart and the path's start. The crossing between the spin states wasn't calculated, and may lie higher or slow the step.", "The program warned of the electronic state or energy of the surface before the step (changed order).", "The program warned of the electronic state or energy of the path's start (changed order).", "The program warned of the electronic state or energy of the saddle (changed order)."]}, "run_times": ["relaxations with the learned potential PET-MAD and D3(BJ) (118 atoms): 30 s on 8 vCPUs (Intel Xeon).", "r²SCAN+rVV10 relaxation in our DFT code, with the learned potential PET-MAD choosing the steps, 5 runs (118 atoms): 122 to 403 s each on 16 vCPUs (AMD EPYC, Intel Xeon).", "r²SCAN+rVV10 single point in our DFT code, with a search for lower electronic states, 8 runs (118 to 123 atoms): 102 to 462 s each on 16 vCPUs (AMD EPYC, Intel Xeon).", "search for the step's paths with the learned potential PET-MAD and D3(BJ) (123 atoms): 986 s on 16 vCPUs (AMD EPYC).", "r²SCAN+rVV10 relaxation of a molecule in our DFT code, with the learned potential PET-MAD choosing the steps (5 atoms): 15 s on 8 vCPUs (AMD EPYC).", "r²SCAN+rVV10 single point of a molecule in our DFT code, with a search for lower electronic states (5 atoms): 17 s on 8 vCPUs (AMD EPYC).", "r²SCAN+rVV10 search for saddles and their ends in our DFT code, with the learned potential PET-MAD choosing the steps (123 atoms): 5,830 s on 16 vCPUs (Intel Xeon).", "rev-vdW-DF2 single point of a molecule in our DFT code, with a search for lower electronic states (5 atoms): 19 s on 8 vCPUs (AMD EPYC).", "RPBE single point of a molecule in our DFT code, with a search for lower electronic states (5 atoms): 10 s on 8 vCPUs (AMD EPYC).", "HSE06-D3(BJ) single point of a molecule in our DFT code, with a search for lower electronic states (5 atoms): 18 s on 8 vCPUs (AMD EPYC).", "rev-vdW-DF2 single point in our DFT code, with a search for lower electronic states (118 atoms): 90 s on 16 vCPUs (AMD EPYC).", "RPBE single point in our DFT code, with a search for lower electronic states (118 atoms): 86 s on 16 vCPUs (AMD EPYC).", "HSE06-D3(BJ) single point in our DFT code, with a search for lower electronic states (118 atoms): 232 s on 16 vCPUs (AMD EPYC).", "rev-vdW-DF2 single points on 3 structures in our DFT code, with a search for lower electronic states (123 atoms): 325 s on 16 vCPUs (AMD EPYC).", "RPBE single points on 3 structures in our DFT code, with a search for lower electronic states (123 atoms): 342 s on 16 vCPUs (Intel Xeon).", "HSE06-D3(BJ) single points on 3 structures in our DFT code, with a search for lower electronic states (123 atoms): 1,056 s on 16 vCPUs (AMD EPYC).", "r²SCAN+rVV10 force constants by finite differences in our DFT code, 4 runs (118 to 123 atoms): 1,440 to 2,679 s each on 16 vCPUs (AMD EPYC, Intel Xeon 6975P-C, Intel Xeon Platinum 8488C).", "r²SCAN+rVV10 force constants by finite differences in our DFT code (5 atoms): 81 s on 8 vCPUs (AMD EPYC)."]}